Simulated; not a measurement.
{"formula": "MnAlCrO4", "space_group": "Imma", "property": "electronic permittivity and Born charges", "method": {"name": "HSE06 perturbation theory, with the ions held, on the structure from r²SCAN+U (U = 1.7 eV on Mn and 1 eV on Cr), in its magnetic order", "program": "dft", "known_error": "In our tests of HSE06 on 15 magnetic insulators, beside four in which it gave no value or didn't finish, the electronic permittivity was typically 6% from the measured one, and no crystal's mean error was much over 10%, except in two compounds of Eu, whose values were 20 and 51% too high."}, "notes": ["The indices and the reflectance, at normal incidence, hold well below the gap and above the vibrations, and the polarisability is by Clausius and Mossotti's relation. A single permittivity is a mean over directions, and the single index and the reflectance follow from the mean electronic permittivity. The principal indices are listed lowest first, and the birefringence is their spread.", "Tensors have x along a and y in the plane of a and b, and a Born tensor is that of the atom at its site's listed position, with a row for each direction of the field. An element's sites are numbered in the structure's order.", "The structure's stability wasn't tested in HSE06.", "The remaining notes are on the crystal's structure and ground state.", "A non-collinear magnetic order, of which none was calculated, may be lower.", "In our tests on oxides, the gap in r²SCAN with a U missed measured ones by 0.5 eV on average, and was about as often too wide as too narrow.", "r²SCAN+U can choose the wrong magnetic order, or give one to a crystal that really has none."], "caution": "The crystal's structure or ground state is in some doubt; see the notes after the results.", "structure": {"cell": {"a": 5.796, "b": 5.972, "c": 8.33}, "sites": [["Mn", "4e", 0, 0.25, 0.6295], ["Al", "4c", 0.25, 0.25, 0.25], ["Cr", "4a", 0, 0, 0], ["O", "8h", 0, 0.0374, 0.2394], ["O", "8i", 0.2263, 0.25, 0.0211]], "relaxed_in": "r²SCAN+U (U = 1.7 eV on Mn and 1 eV on Cr)", "starting_structure": "a guess, made by putting other elements into another crystal's structure, and relaxing or resizing it with learned potentials"}, "values": {"electronic_permittivity": 3.85, "refractive_index": 1.96, "principal_refractive_indices": [1.929, 1.957, 2.002], "birefringence": 0.073, "reflectance_below_the_gap": 0.106, "electronic_polarisability_Å3_per_formula_unit": 8.39, "electronic_permittivity_tensor": [[3.72, 0, 0], [0, 4.01, 0], [0, 0, 3.83]], "born_charges_e": [{"site": "Mn", "mean": 2.21, "tensor": [[2.29, 0, 0], [0, 2.12, 0], [0, 0, 2.22]]}, {"site": "Al", "mean": 2.98, "tensor": [[3.11, 0, 0.66], [0, 2.83, 0], [0.8, 0, 3.01]]}, {"site": "Cr", "mean": 2.96, "tensor": [[2.36, 0, 0], [0, 3.67, 0.6], [0, 0.44, 2.85]]}, {"site": "O1", "mean": -2.01, "tensor": [[-1.69, 0, 0], [0, -2.04, 0.07], [0, 0.16, -2.29]]}, {"site": "O2", "mean": -2.07, "tensor": [[-2.19, 0, 0.13], [0, -2.27, 0], [0.06, 0, -1.75]]}]}, "ground_state": {"method": "r²SCAN+U", "program": "dft", "energy_above_hull_meV_per_atom": 0, "magnetic_order": "ferrimagnetic", "kind_of_order_is_decided_in_this_method": false}, "notes_on_the_results": {"notes": ["The remaining notes are on the crystal's structure and ground state.", "The magnetic order is undecided, since the lowest states are too close to rank with confidence.", "The gap depends on the order: in r²SCAN+U and on the same k-points, another state, with opposed spins and no net moment, has a gap that is 0.34 eV wider."]}, "run_times": {"this_property": ["HSE06 single point (14 atoms, 16 k-points, spin-polarised): 10 s on 16 vCPUs (AMD EPYC).", "HSE06 DFPT permittivity and Born charges with their ground state (14 atoms, 16 k-points, 32-point k-mesh for the field's response in a reduced basis, 384-point k-mesh for the sum of the electric susceptibility, 2×2×2 k-mesh for the exact exchange in that response, spin-polarised): 33 min on 16 vCPUs (AMD EPYC).", "Together these used 8.8 vCPU-hours."]}}